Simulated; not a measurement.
{"formula": "NbB2", "space_group": "P6/mmm", "property": "relaxed structure and ground state", "method": {"name": "RPBE", "program": "dft", "in_general": "The crystal is relaxed with density functional theory in a plane-wave PAW code, using RPBE, a GGA functional, with spin. DFT starts from a learned potential's guess (PET-MAD or PET-OMat) where that lies near the starting structure, and from the starting structure too where the guess goes far. A few collinear magnetic orders are tried wherever a moment survives, and the relaxation keeps the starting symmetry unless such an order lowers it. All this is at 0 K, for perfectly ordered crystals, without zero-point energy, spin–orbit coupling, a Hubbard U or long-range dispersion forces."}, "values": {"volume_Å3_per_atom": 9.41, "density_g_per_cm3": 6.74, "formation_energy_eV_per_atom": -0.715, "band_gap_eV": 0.0, "magnetic_order": "none"}, "structure": {"cell": {"a": 3.124, "c": 3.341}, "sites": [["Nb", "1a", 0, 0, 0], ["B", "2d", "1/3", "2/3", 0.5]], "relaxed_in": "RPBE", "starting_structure": "a calculated one from the Materials Project", "before_relaxation": {"space_group": "P6/mmm", "cell": {"a": 3.111, "c": 3.345}, "sites": [["Nb", "1a", 0, 0, 0], ["B", "2d", "1/3", "2/3", 0.5]]}}, "notes_on_the_results": {"notes": ["Relaxed NbB₂: space group P6/mmm, 3 atoms in the primitive cell, 9.41 Å³ per atom, 6.74 g/cm³", "Neighbours: Nb has 12 B at 2.46 Å and 8 Nb (6 at 3.12 and 2 at 3.34 Å). B has 3 B at 1.80 Å and 6 Nb at 2.46 Å.", "Formation energy: −0.715 eV per atom, from bcc Nb (space group Im-3m) and α-rhombohedral B (space group R-3m).", "Magnetism: no moments. No lower state came from starting with parallel spins.", "Band gap (RPBE): none, so it is a metal. The density of states at the Fermi level, averaged over about 0.1 eV, is 0.35 per eV per atom."]}, "run_times": {"this_calculation": ["RPBE single point, 4 runs (3 atoms): from 2 s (448 k-points, spin-polarised) to 2 s (11×11×11 k-mesh, spin-polarised, light settings) on 4 vCPUs (AMD EPYC), summing to 8 s.", "RPBE relaxation, 2 runs (3 atoms, 6 steps): 3 s (1,584 k-points) and 7 s (8,820 k-points) on 4 vCPUs (AMD EPYC).", "RPBE single point with band energies (3 atoms, 2,028 k-points, bands at 540 k-points): 3 s on 4 vCPUs (AMD EPYC).", "Together these used 84 vCPU-seconds."]}}